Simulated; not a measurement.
{"formula": "NiIr3", "space_group": "Cmmm", "property": "electric field gradients and quadrupole couplings", "method": {"name": "r²SCAN", "program": "our DFT code", "known_error": "These runs use our DFT code's usual PAW data, as the ground state did."}, "notes": ["The gradients are for atoms at rest. Vzz is the tensor's principal value of largest size. A coupling is the size of eQVzz/h, for the isotope's tabulated quadrupole moment Q (Stone, IAEA, INDC(NDS)-0833, 2021). A site's number counts its element's sites in the structure's order.", "Spin–orbit coupling is left out, which can move the gradients at and beside Ir. In our tests it moved some heavy elements' by next to nothing, and Bi's in Bi₂Se₃ by over half.", "The gradients are those of the magnetic state, whose order, uneven filling of the orbitals or slight distortion can give a site a gradient or an asymmetry that the structure's symmetry forbids. Where it makes a site's atoms differ, the largest is given. An NQR line leaves out the hyperfine field of that order, which would split it.", "The remaining notes are on the crystal's structure and ground state.", "r²SCAN can give a metal moments that are too large, or that the real one lacks, and can choose the wrong order."], "caution": "Some of these results are doubtful; see the notes after them.", "structure": {"cell": {"a": 5.33, "b": 7.597, "c": 2.683}, "sites": [["Ni", "2a", 0, 0, 0], ["Ir", "2b", 0.5, 0, 0], ["Ir", "4f", 0.25, 0.25, 0.5]], "relaxed_in": "r²SCAN", "starting_structure": "a calculated one from the Alexandria database"}, "values": {"sites": {"Ni": {"Vzz_1e21_V_per_m2": 1.19, "asymmetry": 0.64, "isotope": "61Ni", "quadrupole_coupling_size_MHz": 4.65, "highest_NQR_line_MHz": 2.48}, "Ir1": {"Vzz_1e21_V_per_m2": -3.9, "asymmetry": 0.03, "Vzz_axis": "along b", "isotope": "191Ir", "quadrupole_coupling_size_MHz": 77.0, "highest_NQR_line_MHz": 38.5}, "Ir2": {"Vzz_1e21_V_per_m2": 3.03, "asymmetry": 0.16, "Vzz_axis": "at 76° to its shortest bond (to Ir)", "isotope": "191Ir", "quadrupole_coupling_size_MHz": 59.8, "highest_NQR_line_MHz": 30.0}}}, "ground_state": {"method": "r²SCAN", "program": "our DFT code", "energy_above_hull_meV_per_atom": 51, "magnetic_order": "ferromagnetic"}, "notes_on_the_results": {"notes": ["By Löwdin's projections in our DFT code, Ir1's d orbitals hold 7.88 electrons, and dxy + dx²−y² − (dxz + dyz)/2 − dz² is +0.04, with z along the axis of Vzz; Ir2's d orbitals hold 7.93 electrons, and dxy + dx²−y² − (dxz + dyz)/2 − dz² is −0.13, with z along the axis of Vzz. These counts move charge from anions to cations, so they compare only between sites with like neighbours, and to about 0.03 electron. A positive imbalance makes Vzz more positive, but uneven p orbitals, which aren't counted, often outweigh it.", "The gradient at Ir1 and Ir2 is less sure than the known error says.", "The gradient at Ni is less sure than the known error says. In our repeats of gradients over 0.3 × 10²¹ V/m² that passed our other checks, our DFT code's and VASP's sizes differed by over a quarter at 17 of 48 sites of Ni, against 4% of the sites of most other elements.", "At Ni, a coarser mesh of k-points may change the gradient by up to a quarter, or by 0.04 × 10²¹ V/m² where it is small.", "The remaining notes are on the crystal's structure and ground state.", "Another structure of this formula, one from the Materials Project in space group I4/mmm, lies 32 meV per atom below the crystal."]}, "run_times": {"this_property": ["Our DFT code, r²SCAN single point with electric field gradients (4 atoms, 18,522 k-points, spin-polarised): 2.4 min on 16 vCPUs (Intel Xeon).", "Our DFT code, r²SCAN single point with electric field gradients on a coarser k-mesh as a check (4 atoms, 7,776 k-points, spin-polarised): 95 s on 16 vCPUs (Intel Xeon).", "Our DFT code, r²SCAN single point (4 atoms, 3,920 k-points, spin-polarised): 30 s on 16 vCPUs (AMD EPYC).", "Together these used 72 vCPU-minutes."]}}